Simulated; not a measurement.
{"formula": "Sr2GeAs2", "space_group": "P2_1/c", "property": "band gap under pressure", "method": {"name": "r²SCAN+rVV10, from cells of slightly less and more volume with the shape and atoms relaxed, at 0 K", "program": "dft", "known_error": "In our tests of r²SCAN on nine mostly stiff crystals without moments, the gap's dE/d ln V was on average 1.0 eV from the measured one and its dE/dP 7 meV per GPa, though a soft crystal's error per GPa can be many times that."}, "caution": "Some of these results are doubtful; see the notes after them.", "structure": {"cell": {"a": 8.398, "b": 9.217, "c": 7.36, "beta": 105.68}, "sites": [["Sr", "4e", 0, 0.1365, 0.2532], ["Sr", "4e", 0.4766, 0.6635, 0.1041], ["Ge", "4e", 0.3576, 0.0385, 0.9797], ["As", "4e", 0.231, 0.606, 0.6726], ["As", "4e", 0.243, 0.1093, 0.6592]], "relaxed_in": "r²SCAN+rVV10", "starting_structure": "a guess, made by putting other elements into another crystal's structure, and relaxing or resizing it with learned potentials"}, "values": {"gap_slope_with_pressure_meV_per_GPa": -6.7, "gap_slope_with_log_volume_eV": 0.29, "least_direct_gap_slope_with_log_volume_eV": 0.84, "hydrostatic_bulk_modulus_GPa": 43.6}, "ground_state": {"method": "r²SCAN+rVV10", "program": "dft", "energy_above_hull_meV_per_atom": 23, "band_gap_eV": 0.71, "magnetic_order": "none"}, "notes_on_the_results": {"notes": ["With 2% less and more volume (steps of 0.02 in ln V), and the shape and atoms relaxed, the pressure changes by +0.91 and −0.83 GPa, which is a bulk modulus of 43.6 GPa. Each 1% of volume changes a by 0.34%, b by 0.36% and c by 0.31%, and the angles too.", "The r²SCAN+rVV10 gap changes by −5 meV when squeezed and by +7 meV when stretched, so dE/d ln V is 0.29 eV and dE/dP is −6.7 meV per GPa.", "The least direct gap changes by −17 meV when squeezed and by +17 meV when stretched, so its dE/d ln V is 0.84 eV and its dE/dP is −19.3 meV per GPa.", "A slope of under 1 eV in the volume is within the method's error, so even its sign is unsure.", "The remaining notes are on the crystal's structure and ground state.", "At its size, the gap in r²SCAN+rVV10 is typically 20 to 40% too narrow, by our tests, and can be under half the real one."]}, "run_times": {"this_property": ["r²SCAN+rVV10 relaxation in a fixed cell, 7 runs (20 atoms, 72 k-points): from 24 s (1 step) to 1.7 min (5 steps) on 16 vCPUs, summing to 6.2 min.", "r²SCAN+rVV10 single point with band energies, 3 runs (20 atoms): from 26 s (48 k-points, bands at 50 k-points) to 59 s (40 k-points, bands at 52 k-points) on 16 vCPUs (Intel Xeon), summing to 2.0 min.", "Together these used 2.2 vCPU-hours."]}}